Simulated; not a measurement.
{"step": "SiH3F* → SiH2F* + H*", "face": "Ru(0001)", "about": "Part of a network of reactions for the thermal atomic layer deposition of Ru on itself. The slab was cut from the crystal at rev-vdW-DF2's lattice (a = 2.711, c = 4.276 Å), and is 6.4 Å thick, with its lowest 50% of atoms held. In rev-vdW-DF2's tests of this slab with Cl, CO and an adatom, a finer k-mesh than the energies' moved an energy of adsorption by up to 0.01 eV (0.5%), a wider cell (where the site was the same) by 0.01 eV (0.6%), and more held layers by 0.07 eV (3.3%), where the percentages are of those energies' mean size.", "method": "Plane-wave PAW DFT in our DFT code. rev-vdW-DF2 made the structures and vibrations, from starts that learned potentials proposed, and r²SCAN+rVV10, optB88-vdW and RPBE are single points on those structures. optB88-vdW is close kin to rev-vdW-DF2, so their agreement shows little, and RPBE has no dispersion, so it binds large fragments too weakly. A star marks what is adsorbed. Each fragment is alone in its cell on a clean face, where a film that grows is crowded and rough. Energies are electronic, with no zero-point energy unless they say so. The slab is Ru64, with its lowest 32 atoms held, in a cell of 1.02 nm² by 22.5 Å, with a dipole correction. Its k-mesh is 2×2 shifted for structures and 3×3 shifted for energies, which are extrapolated from a Gaussian smearing of 0.2 eV. Each energy had a search for lower electronic states. rev-vdW-DF2's also tested for a magnet, and the other methods have spin only where it found one. Wavenumbers are with the slab held still, so by the reduced mass the stretch of a bond to one of its atoms is too low, by up to about half where that atom is much the lighter. Reactants and products are each at their lowest found, and apart, from runs that aren't among those timed here. For a metal complex that any cycle doses, a whole silane, H2, O2, O3 and N2O, that is only among the forms in which it lands from the gas. Free molecules and solids were relaxed in rev-vdW-DF2 too, in cells and meshes of their own, and each method has one cutoff for them and the slab. Atoms count as bonded within 1.22 times the sum of their covalent radii plus 0.1 Å, and hollows of different stacking aren't told apart.", "search": "The learned potential PET-MAD began 18 scans and 40 guesses with the bonds half made, and refined the lowest, which it also tried at 24 other places. Another learned potential climbed from 32 copies of the lowest tops. DFT tried 2 of the lowest paths, and a lower one may exist. Moves between sites and conformers are taken to be faster than the step. One calculator jumped between all these structures, which is the likely cause of any warning on its trajectory's energy.", "known_errors": ["Against 15 barriers of small molecules on Ru, Rh, Ir and NiAl, derived from measurements (three are those of functionals that match molecular beams, one of them RPBE), the mean absolute error was 0.41 eV (46% of the mean size) in rev-vdW-DF2, 0.50 (55%) in r²SCAN+rVV10, 0.35 (39%) in optB88-vdW and 0.16 (18%) in RPBE. On average rev-vdW-DF2 put the 7 from the gas 0.56 eV (77%) too low, the 5 splittings on the surface 0.29 eV (31%) too low and the 3 recombinations 0.28 eV (22%) too high. In rev-vdW-DF2, 29 differences between them of over 0.2 eV (0.87 on average) were 58% off, and 86% had the right sign. So rev-vdW-DF2 missed our pass mark (0.2 eV and 25%, with differences under 50% off and 85% right in sign). RPBE met it. Trends between faces are barely tested. No measured case had a halogen, a precursor or a large ligand, or was on Mo or a silicide.", "A random 162 steps were searched again on PET-MAD alone, about three times as hard and from another seed. In rev-vdW-DF2 its top was over 0.1 eV lower (about 14% of a typical barrier) in 24, and that much higher in 11. Only 10 of the lower ones were converged saddles that lead to the products, and those were at most 0.5 eV lower.", "As a test of the program alone, VASP made r²SCAN+rVV10 single points on the same structures for 1099 steps of smaller fragments without spin. Its barriers differed from our DFT code's by a mean 0.004 eV (0.6% of their mean size), and by at most 0.03."], "outcome": "On the lowest proposed path DFT found no saddle, and its start relaxed straight to the products. The top is no stationary point: DFT relaxed it with its reacting coordinates held where PET-MAD's path was highest, and with springs on any other bond within the adsorbate that was about to part.", "top_above_the_free_molecule_eV": {"r²SCAN+rVV10": -3.61, "optB88-vdW": -2.78, "RPBE": -2.3, "signs": "agree"}, "rates": {"about": "By transition-state theory, at kT/h over the highest in free energy of the top and the two sides, with no tunnelling, diffusion or count of equivalent paths. Where two fragments meet, a constant is per site, and is to be multiplied by both coverages. The adsorbate's atoms vibrate harmonically on a rigid slab, with imaginary modes and those under 50 cm⁻¹ raised to that, which understates the entropy of what is loosely bound.", "°C": [200, 300, 400], "backward": {"rev-vdW-DF2_zero_point_change_to_the_top_eV": 0.0, "rev-vdW-DF2_prefactor_over_the_top_at_300_°C_per_s": "9.9e+12", "log10_rate_constant_per_s": {"rev-vdW-DF2": [12.3, 12.4, 12.6], "r²SCAN+rVV10": [12.9, 12.9, 13.0], "optB88-vdW": [12.4, 12.6, 12.7], "RPBE": [12.5, 12.6, 12.7], "range": [0.6, 0.5, 0.4], "range_without_RPBE": [0.6, 0.5, 0.4]}}}, "in_rev-vdW-DF2": {"apart": {"SiH2F*": "Si to 3 Ru; H to 1 Ru (×2)", "H*": "H to 3 Ru"}, "along_the_path": {"top": {"eV_against_the_top_on_the_structures_mesh": 0.0, "parting_Si2–H3_Å": 2.2, "bonded": "Si to 3 Ru; H to 1 Ru (×3)"}, "after": {"eV_against_the_top_on_the_structures_mesh": -0.22, "parting_Si2–H3_Å": 1.98, "bonded": "Si to 3 Ru; H to 1 Ru (×2); H to 3 Ru"}}, "at_the_top": {"bonds_to_the_slab_Å": {"Si2–Ru(s)": [2.33, 2.34, 2.36], "H3–Ru(s)": [1.65], "H4–Ru(s)": [1.69], "H5–Ru(s)": [1.69]}, "own_bonds_Å": {"F1–Si2": 1.6, "Si2–H4": 1.77, "Si2–H5": 1.77}, "bader_charge_e": 0.15, "bader_charges_e": {"F1": -0.84, "Si2": 1.85, "H3": -0.16, "H4": -0.35, "H5": -0.36}, "work_function_eV": {"clean": 5.3, "with_it": 5.34}, "d_band_centre_of_the_bonded_atoms_when_clean_eV": -1.46, "largest_move_of_a_slab_atom_Å": 0.15, "wavenumbers_cm-1": "175i 106 132 220 269 296 300 316 352 869 877 879 1726 1740 1849", "structure_Å": "F1 0.00 0.00 3.34; Si2 0.09 0.04 1.74; H3 -1.71 -1.23 1.66; H4 0.18 1.81 1.76; H5 1.64 -0.81 1.76; Ru(s) -1.34 -0.82 0.11; Ru(s) 1.53 -0.80 0.07; Ru(s) 0.10 1.68 0.07"}}, "notes": ["SiH3F* has no energy, as it relaxed to SiHF* + 2 H*.", "Past the top further bonds part, to give SiHF* + 2 H*, so the path doesn't end at the equation's products, and any backward rate follows only from detailed balance."], "doubts": ["Some of these results are doubtful; see the notes after them."], "notes_on_the_results": {"doubts": ["On PET-MAD the molecule broke as it landed in 36 of 40 tries, so it probably also has a faster way to split than this one."]}, "run_times": ["a search for a fragment's poses with the learned potential PET-MAD (69 atoms): 297 s on 16 vCPUs (Intel Xeon).", "a search for a step's saddles with the learned potential PET-MAD (69 atoms): 686 s on 16 vCPUs (Intel Xeon).", "rev-vdW-DF2 search for a saddle and its ends in our DFT code, with the learned potential PET-MAD choosing the steps (69 atoms): 454 s on 16 vCPUs (AMD EPYC).", "rev-vdW-DF2 relaxation of a slab in our DFT code (64 atoms): 29 s on 16 vCPUs (AMD EPYC).", "rev-vdW-DF2 single point on a slab in our DFT code, with a search for lower electronic states, 3 runs (64 to 69 atoms): 16 to 856 s each on 16 vCPUs (AMD EPYC, Intel Xeon).", "r²SCAN+rVV10 single point on a slab in our DFT code, with a search for lower electronic states, 2 runs (64 to 69 atoms): 130 to 160 s each on 16 vCPUs (AMD EPYC).", "optB88-vdW single point on a slab in our DFT code, with a search for lower electronic states, 2 runs (64 to 69 atoms): 32 to 189 s each on 16 vCPUs (AMD EPYC, Intel Xeon).", "RPBE single point on a slab in our DFT code, with a search for lower electronic states, 2 runs (64 to 69 atoms): 24 to 123 s each on 16 vCPUs (AMD EPYC, Intel Xeon).", "searches for saddles and their ends with a learned potential, and not DFT (69 atoms): 17 s on one shared H100.", "rev-vdW-DF2 force constants of an adsorbate by finite differences in our DFT code (69 atoms): 331 s on 16 vCPUs (AMD EPYC)."]}